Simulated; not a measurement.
{"formula": "Au2In3", "space_group": "P6_3/mmc", "property": "orbital make-up of the electronic states", "method": {"name": "r²SCAN, with Löwdin's projections of the states", "program": "our DFT code", "known_error": "In our tests on 61 crystals, our DFT code and VASP agreed within 0.05 eV on a centre and 1 point on a share nine times in ten, but another choice of orbitals often changes a share by 10 to 60% of itself, and typically moves a centre by 0.1 eV, or by 0.3 for an early metal's d and 0.7 for a metal's p."}, "notes": ["Our DFT code projects the states on free atoms' orbitals, made orthogonal by Löwdin's method, and our own script averages over energy, so counts and shares are approximate.", "A shell's centre is the mean energy of the middle 80% of its filled states, over all its element's atoms, and its marks are the means around their 10% and 90% points. Its count includes its share of the bonds, so a formally empty shell has one too.", "Energies are from the Fermi level, and states are counted down to −12 eV, or −17 for In 5s and In 5p. A shell may have gaps between its marks, so its centre is a mean and needn't be a level. Weight in a distant band can pull a mark far out, and the centre too.", "Densities of states are of both spins, and are converged to about 5%, except beside narrow peaks and in dips. Those at the Fermi level are averaged over about 0.1 eV, so beside a steep edge they take in its tail.", "The rest of the states lies in shells that aren't named, such as most elements' outer s, or in no orbital, as between the atoms. Most metals' empty p shells aren't projected on, so their neighbours' counts and shares take in part of that weight.", "These states are calculated without spin–orbit coupling, which would split Au 5d and In 5p."], "structure": {"cell": {"a": 4.462, "c": 13.434}, "sites": [["Au", "4f", "1/3", "2/3", 0.1454], ["In", "2b", 0, 0, 0.25], ["In", "4f", "1/3", "2/3", 0.5688]], "relaxed_in": "r²SCAN", "starting_structure": "a calculated one from the Alexandria database"}, "values": {"filled_shells": {"Au 5d": {"electrons_per_atom": 9.6, "centre_eV": -5.1, "lower_mark_eV": -6.2, "upper_mark_eV": -3.9}, "In 5s": {"electrons_per_atom": 1.3, "centre_eV": -5.33, "lower_mark_eV": -8.6, "upper_mark_eV": -1.2}, "In 5p": {"electrons_per_atom": 2.0, "centre_eV": -3.49, "lower_mark_eV": -7.5, "upper_mark_eV": -0.5}}, "states_at_the_fermi_level_per_eV_per_atom": 0.36, "mean_states_per_eV_per_atom_in_ranges_from_the_fermi_level": {"−1.5 to 0 eV": 0.39, "−0.3 to 0 eV": 0.36, "0 to 0.3 eV": 0.34, "0 to 1.5 eV": 0.3}, "shares_at_the_fermi_level_percent": {"In 5p": 66, "In 5s": 15, "Au 5d": 8, "the rest": 10}, "states_at_the_fermi_level_per_eV_per_atom_of_its_element": {"Au 5d": 0.072, "In 5s": 0.092, "In 5p": 0.4}}, "ground_state": {"method": "r²SCAN", "program": "our DFT code", "energy_above_hull_meV_per_atom": 2, "magnetic_order": "none"}, "notes_on_the_results": {"notes": ["Within 1.5 eV of the Fermi level the density of states, per eV and atom and averaged over about 0.1 eV, is highest (0.46) at −0.90 eV. Within 1.5 eV of the Fermi level it is lowest (0.27) at +0.55 eV."]}, "run_times": {"this_property": ["Our DFT code, r²SCAN single point with density of states (10 atoms, 243 k-points, 1,445-point k-mesh for the density of states): 15 s on 16 vCPUs (AMD EPYC)."]}}